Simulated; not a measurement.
{"title": "Si₂H₆(g) → SiH₃* + SiH₃*, at neighbouring atoms of two dimers in one row (bare Ge and bare Sn) on otherwise H-covered Ge(001)-2×1", "sort": "dissociative adsorption", "process": "epitaxy on Ge from the vapour, or its doping, pretreatment or contamination", "equation": "Si₂H₆(g) → SiH₃* + SiH₃*", "surface": "H-covered Ge(001)-2×1: rows of dimers, eight to a cell. Each dangling bond bears H, except at the reacting site. The site is neighbouring atoms of two dimers in one row (Ge and Sn), which are bare. What it costs to uncover a site isn't counted. In the equation, * marks a group on the surface.", "molecules": ["disilane"], "series": [{"series": "dissociative adsorption, as the site changes (reaction: Si₂H₆(g) → SiH₃* + SiH₃*; crystal: Ge; face: (001)-2×1; cover of the other sites: H; site's atoms: Ge and Sn)", "what_changes": "the site", "here": "at neighbouring atoms of two dimers in one row (bare Ge and bare Sn)"}, {"series": "dissociative adsorption, as the reaction changes (crystal: Ge; face: (001)-2×1; cover of the other sites: H; at neighbouring atoms of two dimers in one row (bare Ge and bare Sn))", "what_changes": "the reaction", "here": "Si₂H₆(g) → SiH₃* + SiH₃*"}], "method": {"slab": "The slab has 7 atomic layers, and was built at the bulk's r²SCAN+rVV10 lattice constants. Its lowest two layers are held, as is the underside's ending of H. The top's reconstruction and cover were chosen, and weren't tested against others. For this record DFT relaxed all but the 64 held atoms of the slab's 158 (SnGe₁₁₁H₄₆), in a periodic cell of 16.00 by 16.00 Å at 90° (2.56 nm²) that is 27.5 Å high.", "dft": "Plane-wave PAW DFT in our DFT code, with a cutoff of 510 eV (around which the plane waves fade out), the single k-point (0.25, 0.25), Gaussian smearing of 0.02 eV and a dipole correction. Each gas is one molecule in a box, at the same cutoff. Structures were converged on r²SCAN+rVV10's own forces, to 0.03 eV/Å unless a doubt says otherwise, by our optimiser, in which a learned potential only chooses the next point. Each energy is then a single point with a search for lower electronic states, magnetic ones included. The values in HSE06-D3(BJ), rev-vdW-DF2 and RPBE are such single points on r²SCAN+rVV10's structures, and not those methods' own minima or saddles. RPBE has no dispersion term, so can put a state that dispersion binds, as it does a large adsorbed molecule, far too high.", "search": "Paths were searched with the potential PET-MAD (PET-MAD-S 1.6, learned from r²SCAN without spin), with D3(BJ) added. From 2 choices of reacting atoms it relaxed 97 poses with the bonds half made, tried to climb from 9 of them to saddles, and drove the bonds from 10 other starts, and found 12 paths, repeats included. The choices were of these sorts: SiH₃ goes to the Ge atom and SiH₃ to the Sn atom; SiH₃ goes to the Sn atom and SiH₃ to the Ge atom. 5 of the lowest paths were then tried in DFT. The record gives one that runs downhill from the gas if there is one, and otherwise the lowest, preferring those without side reactions. Each saddle has a negative curvature in DFT, and was followed down on both sides. A lower path, or another reaction altogether, may exist. Any barrier between the gas and the path's start wasn't searched for in DFT.", "clusters": "A value “on a cluster” is the slab's in HSE06-D3(BJ), plus the named method's less HSE06-D3(BJ)'s on H20Ge8Si2Sn, which is cut from each structure around the reacting atoms, with H on its 12 cut bonds. A gas is its own cluster. Those runs are our DFT code's, all-electron and scalar-relativistic, with the functionals in x2c-TZVPPall with added diffuse functions, and with no counterpoise correction. Whatever the cluster leaves out, such as most of a molecule's binding by dispersion, stays the hybrid's. As a test of the cut, the change from r²SCAN+rVV10 to HSE06-D3(BJ) in the barrier differs by 0.00 eV between cluster and slab, or 1% of that value.", "zero_point_terms": "They are harmonic, from the vibrations of 17 atoms at and around the reacting bonds, with all the others held. Each is for r²SCAN+rVV10's own states, and needn't suit a method whose value is between others.", "warnings": "The optimiser's points go through the program's interface for dynamics, which can warn of a trajectory's energy whenever the search jumps to an unrelated structure. A real change of electronic state at a given structure shows against its single point, and is then listed as a doubt."}, "known_errors": ["This sort of step missed our check against measurements. Against 3 measured activation energies of hydrides' and HCl's sticking on Si(001) and Ge(001), with zero-point terms added and the lowest of our mechanisms for each, r²SCAN+rVV10 was off by 0.33 eV on average (98% of their mean size), and too low in each. On the same structures the error was 0.26 eV (77%) in HSE06-D3(BJ), 0.21 eV (62%) in rev-vdW-DF2, 0.19 eV (57%) in RPBE. An apparent activation energy of sticking is only a rough measure of the saddle's energy from the gas.", "In 94 random steps of this kind, a second search with two to four times the tries found a path more than 0.1 eV lower, or one with no barrier, in 6, where barriers averaged 1.0 eV. Six slower ones hadn't ended, and neither search can find a mechanism that wasn't among its routes.", "On our structures, mostly of non-metals, VASP's single points repeated 133 of r²SCAN+rVV10's barriers to 0.008 eV on average (1% of their mean size), and 159 reaction energies to 0.012 eV (1%). A finer k-mesh moved such values by under 0.01 eV on average (under 1%), and by 0.17 eV at most.", "Energies are electronic ones, extrapolated to no smearing, with no zero-point, thermal or entropy terms and no spin–orbit coupling. They hold for this slab and coverage, and the slab's size wasn't varied for this case."], "doubts": ["Some of these results are doubtful; see the notes after them."], "reacting_bonds": {"site_and_mechanism": "SiH₃ goes to the Ge atom and SiH₃ to the Sn atom", "bonds_to_form": ["Si159–Ge11", "Si160–Sn15"], "bonds_to_break": ["Si159–Si160"]}, "outcome": "One saddle was found on the path.", "values": [{"quantity": "barrier", "definition": "The energy of the saddle less that of the path's start.", "eV": {"r²SCAN+rVV10": 0.53, "HSE06-D3(BJ)": 0.63, "rev-vdW-DF2": 0.64, "RPBE": 0.75, "ωB97M-V on a cluster": 0.96}, "agreement": "The slab's 3 methods with dispersion span 0.11 eV, or 21% of r²SCAN+rVV10's value.", "zero_point_term_to_add_eV": {"r²SCAN+rVV10": 0.01}}, {"quantity": "saddle's energy from the gas", "definition": "The energy of the saddle less that of the reactants apart. It's negative where the saddle lies below the gas's level.", "eV": {"r²SCAN+rVV10": 0.04, "HSE06-D3(BJ)": -0.03, "rev-vdW-DF2": 0.24, "RPBE": 0.97, "ωB97M-V on a cluster": 0.37}, "agreement": "The slab's 3 methods with dispersion lie on both sides of zero, and span 0.27 eV. RPBE, without dispersion, has the same sign as r²SCAN+rVV10.", "zero_point_term_to_add_eV": {"r²SCAN+rVV10": 0.03}}, {"quantity": "reverse barrier", "definition": "The energy of the saddle less that of the path's end.", "eV": {"r²SCAN+rVV10": 2.04, "HSE06-D3(BJ)": 2.18, "rev-vdW-DF2": 1.83, "RPBE": 2.04, "ωB97M-V on a cluster": 2.59}, "agreement": "The slab's 3 methods with dispersion span 0.35 eV, or 17% of r²SCAN+rVV10's value.", "zero_point_term_to_add_eV": {"r²SCAN+rVV10": -0.01}}, {"quantity": "largest rise", "definition": "Each method's own largest rise from one state to a later one, between the reactants and the products, among the states that it calculated. In r²SCAN+rVV10 it's from the path's start to the saddle.", "eV": {"r²SCAN+rVV10": 0.53, "HSE06-D3(BJ)": 0.63, "rev-vdW-DF2": 0.64, "RPBE": 0.97, "ωB97M-V on a cluster": 0.96}, "agreement": "The slab's 3 methods with dispersion span 0.11 eV, or 21% of r²SCAN+rVV10's value.", "zero_point_term_to_add_eV": {"r²SCAN+rVV10": 0.01}}, {"quantity": "adsorption energy", "definition": "The energy of the path's start less that of the reactants apart. It's negative where the gas binds, before it reacts. Only places near the reacting sites were searched.", "eV": {"r²SCAN+rVV10": -0.49, "HSE06-D3(BJ)": -0.66, "rev-vdW-DF2": -0.4, "RPBE": 0.23, "ωB97M-V on a cluster": -0.59}, "agreement": "The slab's 3 methods with dispersion agree on the sign, and span 0.26 eV, or 53% of r²SCAN+rVV10's value. RPBE, without dispersion, has the opposite sign to r²SCAN+rVV10.", "zero_point_term_to_add_eV": {"r²SCAN+rVV10": 0.02}}, {"quantity": "reaction energy", "definition": "The energy of the path's end less that of the reactants apart. It's negative where the step releases energy. The product is the minimum in which this path ends, and may not be the lowest.", "eV": {"r²SCAN+rVV10": -2.0, "HSE06-D3(BJ)": -2.21, "rev-vdW-DF2": -1.59, "RPBE": -1.06, "ωB97M-V on a cluster": -2.23}, "agreement": "The slab's 3 methods with dispersion agree on the sign, and span 0.62 eV, or 31% of r²SCAN+rVV10's value. RPBE, without dispersion, has the same sign as r²SCAN+rVV10.", "zero_point_term_to_add_eV": {"r²SCAN+rVV10": 0.04}}], "rate_constants": {"about": "log₁₀ of rates in s⁻¹ over one saddle at one site, by harmonic transition-state theory. Each takes its method's energies, and r²SCAN+rVV10's quantum vibrations of the atoms that the zero-point terms cover, with those under 50 cm⁻¹ raised to that. The spread is that of the methods with dispersion. It isn't the whole error, since tunnelling, other paths, anharmonic motion and the other atoms' entropy are left out. None is given where a barrier is too low for the theory, or from a molecule that the method binds by under 3kT. They haven't been checked against measurements, and aren't rates of growth or etching.", "tables": [{"of": "From the gas over the saddle. It's for a free site and an ideal gas at 1 Torr, and holds while adsorbed molecules mostly desorb again. None is given where they would mostly fill the site.", "rates": [{"celsius": 300, "log10_per_second": {"r²SCAN+rVV10": 0.1, "HSE06-D3(BJ)": 0.7, "rev-vdW-DF2": -1.6, "RPBE": -8.1, "ωB97M-V on a cluster": -2.7}, "spread_in_decades": 3.4}, {"celsius": 400, "log10_per_second": {"r²SCAN+rVV10": 0.3, "HSE06-D3(BJ)": 0.8, "rev-vdW-DF2": -1.2, "RPBE": -6.7, "ωB97M-V on a cluster": -2.2}, "spread_in_decades": 3.0}, {"celsius": 500, "log10_per_second": {"r²SCAN+rVV10": 0.4, "HSE06-D3(BJ)": 0.9, "rev-vdW-DF2": -0.9, "RPBE": -5.7, "ωB97M-V on a cluster": -1.7}, "spread_in_decades": 2.6}]}, {"of": "From the path's start over the saddle. The molecule can desorb instead, so this doesn't rank gases by how readily they react.", "rates": [{"celsius": 300, "log10_per_second": {"r²SCAN+rVV10": 6.9, "HSE06-D3(BJ)": 6.0, "rev-vdW-DF2": 6.0, "RPBE": null, "ωB97M-V on a cluster": 3.1}, "spread_in_decades": 3.8}, {"celsius": 400, "log10_per_second": {"r²SCAN+rVV10": 7.6, "HSE06-D3(BJ)": 6.9, "rev-vdW-DF2": 6.8, "RPBE": null, "ωB97M-V on a cluster": 4.4}, "spread_in_decades": 3.2}, {"celsius": 500, "log10_per_second": {"r²SCAN+rVV10": 8.1, "HSE06-D3(BJ)": 7.5, "rev-vdW-DF2": 7.4, "RPBE": null, "ωB97M-V on a cluster": 5.3}, "spread_in_decades": 2.8}]}, {"of": "Backwards from the path's end over the saddle.", "rates": [{"celsius": 300, "log10_per_second": {"r²SCAN+rVV10": -6.0, "HSE06-D3(BJ)": -7.3, "rev-vdW-DF2": -4.2, "RPBE": -6.0, "ωB97M-V on a cluster": -10.9}, "spread_in_decades": 6.7}, {"celsius": 400, "log10_per_second": {"r²SCAN+rVV10": -3.4, "HSE06-D3(BJ)": -4.5, "rev-vdW-DF2": -1.8, "RPBE": -3.4, "ωB97M-V on a cluster": -7.5}, "spread_in_decades": 5.7}, {"celsius": 500, "log10_per_second": {"r²SCAN+rVV10": -1.4, "HSE06-D3(BJ)": -2.4, "rev-vdW-DF2": -0.1, "RPBE": -1.4, "ωB97M-V on a cluster": -5.0}, "spread_in_decades": 4.9}]}]}, "states": {"about": "All of these are r²SCAN+rVV10's, unless a key names another method. An atom's number is its place in the cell, and a bonded neighbour is any atom within about 1.3 times the sum of the covalent radii, which at a saddle can be a mere contact. Energies count from the surface before the step, with any arriving gas far away. An imaginary wavenumber is from DFT's curvature along a direction that the optimiser's model gave, so its size is a lower limit. Stiff vibrations are the harmonic ones above 1300 cm⁻¹, of the atoms around the reacting bonds alone. Bader's charges are left out where their basins were doubtful, and on a slab with covalent bonds between like atoms, where their signs can mislead. Löwdin's are on another scale, and are too positive by the electrons that their orbitals miss, as their mean shows. A slab's gap and edges are those of the whole thin slab at its k-points, surface states and underside included, so they aren't the material's own. Those points omit Γ, so they can overstate even the slab's gap, and serve only to compare states. Where a molecule has no bound empty level, its LUMO is a state of its box. The dipole is the whole cell's, and is positive where its positive end is on top.", "in_order": [{"state": "the surface before the step", "is": "a minimum", "stiff_vibrations_per_cm": [2020, 2049], "bonded_neighbours_Å": {"Ge11": "Ge27 2.40, Ge23 2.41, Ge12 2.50", "Sn15": "Ge31 2.71, Ge27 2.72, Ge16 2.77"}, "loewdin_charges_e": {"Ge11": 0.2, "Sn15": 0.08, "mean of all atoms": 0.03}, "gap_eV": {"r²SCAN+rVV10": 0.88, "HSE06-D3(BJ)": 1.23}, "band_edges_from_the_vacuum_eV": {"r²SCAN+rVV10": {"highest_filled": -5.06, "lowest_empty": -4.17}, "HSE06-D3(BJ)": {"highest_filled": -5.19, "lowest_empty": -3.97}}, "dipole_e_Å": 0.15}, {"state": "the arriving gas", "is": "a molecule of Si₂H₆", "lengths_Å": {"Si159–Si160": 2.34}, "stiff_vibrations_per_cm": [2209, 2214, 2215, 2216, 2224, 2225], "bonded_neighbours_Å": {"Si159": "H164 1.48, H165 1.48, H166 1.48, Si160 2.34", "Si160": "H163 1.48, H162 1.48, H161 1.48, Si159 2.34"}, "loewdin_charges_e": {"Si159": 0.4, "Si160": 0.4, "mean of all atoms": 0.05}, "homo_lumo_gap_eV": {"r²SCAN+rVV10": 7.19, "HSE06-D3(BJ)": 7.45}}, {"state": "the path's start", "is": "a minimum", "energy_eV": -0.49, "lengths_Å": {"Si159–Ge11": 3.28, "Si160–Sn15": 3.87, "Si159–Si160": 2.34}, "stiff_vibrations_per_cm": [1842, 2016, 2042, 2205, 2217, 2226, 2238, 2242], "bonded_neighbours_Å": {"Ge11": "H164 1.95, Ge23 2.43, Ge27 2.43, Ge12 2.51", "Sn15": "Ge31 2.70, Ge27 2.71, Ge16 2.76", "Si159": "H165 1.48, H166 1.48, H164 1.54, Si160 2.34", "Si160": "H162 1.48, H163 1.48, H161 1.49, Si159 2.34"}, "loewdin_charges_e": {"Ge11": 0.19, "Sn15": 0.02, "Si159": 0.46, "Si160": 0.39, "mean of all atoms": 0.03}, "gap_eV": {"r²SCAN+rVV10": 1.22, "HSE06-D3(BJ)": 1.59}, "dipole_e_Å": 0.46, "other_bonds_since_the_reactants": "Ge11–H164 formed"}, {"state": "the saddle", "is": "a saddle", "energy_eV": 0.04, "lengths_Å": {"Si159–Ge11": 2.71, "Si160–Sn15": 3.02, "Si159–Si160": 2.46}, "angles_deg": {"Si160–Si159–Ge11": 87, "Si159–Si160–Sn15": 80}, "imaginary_wavenumber_per_cm": 114, "stiff_vibrations_per_cm": [2034, 2046, 2050, 2098, 2156, 2162, 2203, 2204], "bonded_neighbours_Å": {"Ge11": "Ge27 2.42, Ge23 2.48, Ge12 2.53, Si159 2.71", "Sn15": "Ge27 2.61, Ge31 2.67, Ge16 2.71, Si160 3.02", "Si159": "H165 1.49, H164 1.49, H166 1.51, Si160 2.46, Ge11 2.71", "Si160": "H162 1.49, H163 1.49, H161 1.50, Si159 2.46, Sn15 3.02"}, "loewdin_charges_e": {"Ge11": 0.01, "Sn15": 0.2, "Si159": 0.36, "Si160": 0.38, "mean of all atoms": 0.03}, "gap_eV": {"r²SCAN+rVV10": 0.99, "HSE06-D3(BJ)": 1.3}, "dipole_e_Å": 0.12}, {"state": "the path's end", "is": "a minimum", "energy_eV": -2.0, "lengths_Å": {"Si159–Ge11": 2.37, "Si160–Sn15": 2.58, "Si159–Si160": 4.26}, "stiff_vibrations_per_cm": [2039, 2047, 2197, 2200, 2207, 2212, 2214, 2223], "bonded_neighbours_Å": {"Ge11": "Si159 2.37, Ge23 2.44, Ge27 2.44, Ge12 2.50", "Sn15": "Si160 2.58, Ge31 2.62, Ge27 2.62, Ge16 2.68", "Si159": "H164 1.49, H166 1.49, H165 1.49, Ge11 2.37", "Si160": "H162 1.48, H161 1.49, H163 1.49, Sn15 2.58"}, "loewdin_charges_e": {"Ge11": -0.03, "Sn15": 0.21, "Si159": 0.43, "Si160": 0.36, "mean of all atoms": 0.03}, "gap_eV": {"r²SCAN+rVV10": 1.78, "HSE06-D3(BJ)": 2.17}, "dipole_e_Å": 0.24}]}, "structures": {"about": "Positions in Å of the reacting groups and the atoms that hold them, with the vacuum along +z. The slab is periodic in its plane, so two bonded atoms may be printed a cell apart. The minima and saddles are r²SCAN+rVV10's.", "the path's start": "Ge11 8.83 8.03 14.96; Ge12 11.32 8.01 15.28; Sn15 8.60 12.04 16.01; Ge16 11.30 12.02 15.45; Ge23 8.09 5.92 14.03; Ge27 8.08 10.18 14.11; Ge31 8.12 13.93 14.14; Si159 8.15 8.63 18.11; Si160 6.19 9.92 18.16; H161 5.15 9.13 18.87; H162 6.44 11.19 18.87; H163 5.74 10.17 16.76; H164 8.14 7.85 16.78; H165 9.42 9.40 18.13; H166 8.20 7.56 19.13", "the saddle": "Ge11 8.76 8.10 15.33; Ge12 11.29 7.99 15.28; Sn15 8.67 11.88 15.62; Ge16 11.37 11.99 15.40; Ge23 8.10 6.02 14.16; Ge27 8.14 9.98 13.92; Ge31 8.07 14.03 14.14; Si159 8.91 9.13 17.83; Si160 6.79 10.27 17.33; H161 6.23 9.10 18.09; H162 6.43 11.43 18.18; H163 6.03 10.24 16.05; H164 9.03 7.74 18.37; H165 10.21 9.74 17.48; H166 8.52 9.87 19.09", "the path's end": "Ge11 8.74 7.95 15.34; Ge12 11.24 7.99 15.32; Sn15 8.70 12.00 15.57; Ge16 11.37 12.00 15.40; Ge23 8.12 5.98 14.05; Ge27 8.09 9.94 14.08; Ge31 8.09 14.05 14.06; Si159 8.00 7.94 17.59; Si160 7.64 12.17 17.92; H161 6.49 11.23 18.02; H162 8.62 11.86 18.98; H163 7.14 13.56 18.11; H164 8.51 6.73 18.28; H165 8.53 9.14 18.29; H166 6.51 7.96 17.66"}, "notes_on_the_results": {"doubts": ["Another proposed path, which might be lower, came to nothing in DFT. A fragment took another site first."]}, "run_times": ["relaxations with the learned potential PET-MAD and D3(BJ) (158 atoms): 47 s on 8 vCPUs (AMD EPYC).", "r²SCAN+rVV10 relaxation in our DFT code, with the learned potential PET-MAD choosing the steps, 9 runs (158 to 166 atoms): 155 to 2,002 s each on 16 vCPUs (AMD EPYC, Intel Xeon).", "r²SCAN+rVV10 single point in our DFT code, with a search for lower electronic states, 10 runs (158 to 166 atoms): 281 to 799 s each on 16 vCPUs (AMD EPYC, Intel Xeon).", "search for the step's paths with the learned potential PET-MAD and D3(BJ) (166 atoms): 3,475 s on 16 vCPUs (AMD EPYC).", "r²SCAN+rVV10 relaxation of a molecule in our DFT code, with the learned potential PET-MAD choosing the steps (8 atoms): 16 s on 8 vCPUs (AMD EPYC).", "r²SCAN+rVV10 single point of a molecule in our DFT code, with a search for lower electronic states (8 atoms): 25 s on 8 vCPUs (AMD EPYC).", "r²SCAN+rVV10 search for saddles and their ends in our DFT code, with the learned potential PET-MAD choosing the steps (166 atoms): 13,653 s on 16 vCPUs (Intel Xeon).", "rev-vdW-DF2 single point of a molecule in our DFT code, with a search for lower electronic states (8 atoms): 11 s on 8 vCPUs (AMD EPYC).", "RPBE single point of a molecule in our DFT code, with a search for lower electronic states (8 atoms): 6 s on 8 vCPUs (AMD EPYC).", "HSE06-D3(BJ) single point of a molecule in our DFT code, with a search for lower electronic states (8 atoms): 13 s on 8 vCPUs (AMD EPYC).", "rev-vdW-DF2 single point in our DFT code, with a search for lower electronic states (158 atoms): 180 s on 16 vCPUs (AMD EPYC).", "RPBE single point in our DFT code, with a search for lower electronic states (158 atoms): 274 s on 16 vCPUs (Intel Xeon).", "HSE06-D3(BJ) single point in our DFT code, with a search for lower electronic states (158 atoms): 39 s on one H100.", "rev-vdW-DF2 single points on 3 structures in our DFT code, with a search for lower electronic states (166 atoms): 1,705 s on 16 vCPUs (Intel Xeon).", "RPBE single points on 3 structures in our DFT code, with a search for lower electronic states (166 atoms): 448 s on 16 vCPUs (AMD EPYC).", "HSE06-D3(BJ) single points on 3 structures in our DFT code, with a search for lower electronic states (166 atoms): 125 s on one H100.", "r²SCAN+rVV10 force constants by finite differences in our DFT code, 4 runs (158 to 166 atoms): 2,776 to 4,032 s each on 16 vCPUs (AMD EPYC, AMD EPYC 9755, Intel Xeon).", "r²SCAN+rVV10 force constants by finite differences in our DFT code (8 atoms): 80 s on 8 vCPUs (AMD EPYC).", "single points of a molecule or a capped cluster in HSE06-D3(BJ), ωB97M-V, r²SCAN+rVV10, in a triple-zeta basis, in our DFT code, 2 runs (8 to 23 atoms): 5 to 56 s each on 8 vCPUs (AMD EPYC, Intel Xeon).", "single points of a molecule or a capped cluster in HSE06-D3(BJ), ωB97M-V, r²SCAN+rVV10, in a triple-zeta basis, in our DFT code, 3 runs (31 atoms): 49 to 64 s each on 16 vCPUs (Intel Xeon)."]}